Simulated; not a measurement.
{"formula": "Sr2RuH6", "space_group": "Fm-3m", "property": "Seebeck coefficient against doping and temperature", "of": {"carriers": "electrons"}, "method": {"name": "Boltzmann equation at a constant relaxation time, on r²SCAN's bands with spin–orbit coupling", "program": "The DFT code and BoltzTraP2 26.3.1", "known_error": "In our only tests with gaps over 1 eV in r²SCAN, on three oxides and TiCoSb, whose gaps reach 2.2 eV, it fell short of all 14 measured coefficients, typically by a third."}, "notes": ["BoltzTraP2 interpolated the bands from 66 k-points that symmetry leaves distinct, and misses further points near the edges by about 1 meV.", "Each mass is that of one parabolic band with as many electrons and the same conductivity or Seebeck coefficient.", "While one sign of carrier conducts, the coefficient depends on how the relaxation time changes with energy, and not on its length. The second set of values has scattering in proportion to the density of states, which in doped crystals missed measurements by more, nearly always falling short, and sometimes had the wrong sign.", "The highest power factor is sought among the dopings of 10¹⁷ to 10²¹ per cm³ that give the coefficient the carriers' own sign, and leave the Fermi level within 0.5 eV of the gap.", "Doping only moves the Fermi level in the static crystal's bands, which is crude at 10²¹ per cm³. Phonon drag and polarons are left out, and whether the crystal can be so doped or so heated isn't calculated.", "The remaining notes are on the crystal's structure and ground state.", "The gap in r²SCAN is typically 20 to 30% too narrow, by our tests."], "values": {"net_doping_per_cm3": [1e+18, 1e+19, 1e+20, 1e+21], "seebeck_coefficient_microvolt_per_K": {"300 K": [-551, -354, -170, -50], "600 K": [-644, -447, -254, -95], "900 K": [-700, -502, -306, -132]}, "seebeck_coefficient_with_scattering_by_density_of_states_microvolt_per_K": {"300 K": [-498, -302, -126, -22], "600 K": [-588, -391, -200, -49], "900 K": [-641, -443, -248, -81]}, "conductivity_over_relaxation_time_1e18_per_ohm_m_s": {"300 K": [0.037, 0.37, 3.6, 32], "600 K": [0.035, 0.35, 3.4, 30], "900 K": [0.032, 0.32, 3.2, 29]}, "fermi_level_above_the_conduction_band_bottom_eV": {"300 K": [-0.1, -0.04, 0.03, 0.21], "600 K": [-0.26, -0.14, -0.01, 0.19], "900 K": [-0.44, -0.26, -0.08, 0.17]}, "conductivity_mass_in_electron_masses": {"300 K": [0.76, 0.76, 0.78, 0.89], "600 K": [0.81, 0.81, 0.82, 0.93], "900 K": [0.88, 0.88, 0.89, 0.99]}, "seebeck_mass_in_electron_masses": {"300 K": [1.6, 1.6, 1.6, 1.7], "600 K": [1.6, 1.6, 1.6, 1.7], "900 K": [1.6, 1.7, 1.7, 1.7]}, "highest_power_factor_over_relaxation_time_1e10_W_per_m_K2_s": {"300 K": 11, "600 K": 30, "900 K": 50}, "doping_at_that_power_factor_per_cm3": {"300 K": 2e+20, "600 K": 5e+20, "900 K": 8e+20}, "seebeck_coefficient_at_that_power_factor_microvolt_per_K": {"300 K": -133, "600 K": -138, "900 K": -147}, "gap_of_these_bands_eV": 2.49}, "structure": {"cell": {"a": 7.591}, "sites": [["Sr", "8c", 0.25, 0.25, 0.25], ["Ru", "4a", 0, 0, 0], ["H", "24e", 0.2261, 0, 0]], "relaxed_in": "r²SCAN", "starting_structure": "a measured one from the Crystallography Open Database"}, "ground_state": {"method": "r²SCAN", "program": "dft", "energy_above_hull_meV_per_atom": 0, "magnetic_order": "none"}, "notes_on_the_results": {"notes": ["The bands have a gap of 2.49 eV, against a gap of 2.57 eV without spin–orbit coupling.", "Within 0.3 eV of their bottom, the conduction bands have minima at X (3 valleys). Valleys with a barrier of under 15 meV between them count as one."]}, "run_times": {"this_property": ["r²SCAN+SOC single point with band energies, 2 runs (9 atoms, 5×5×5 k-mesh): 7 s (bands at 16 k-points) and 10 s (bands at 20 k-points) on 4 vCPUs.", "r²SCAN+SOC single point with band energies (9 atoms, 5×5×5 k-mesh, bands at 70 k-points): 8 s on 16 vCPUs (AMD EPYC).", "BoltzTraP2, band interpolation and Boltzmann transport (9 atoms, 4 bands, 66 irreducible k-points): 7 s on 4 vCPUs (AMD EPYC).", "BoltzTraP2, band interpolation and search for valleys (9 atoms, 4 bands, 66 irreducible k-points): 4 s on 4 vCPUs (AMD EPYC).", "Together these used 4.0 vCPU-minutes."]}}